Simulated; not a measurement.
{"series": "O₂ molecules in amorphous Ga–Zn oxide (Ga:Zn = 1:2)", "what_changes": "the site", "about": "These values are gathered from the members' own records, and the series may have further members that aren't given here. A pair of members is compared in the methods that have both. The methods disagree on it if two put it in opposite orders, each by more than any stated margin, and it's otherwise too close to tell if one is within that margin. Signs are counted likewise. A percentage is null where the mean size is within the margin. Agreement between methods doesn't show that they're right.", "quantities": [{"quantity": "the barrier of the lowest hop found at charge 0 (O₂ moves to another place), in eV", "methods_and_checks": ["Plane-wave PAW DFT in our DFT code, in periodic amorphous cells of about 72 metal atoms that a learned potential quenched and r²SCAN relaxed. r²SCAN found the structures, and the hybrids are single points there. DD-PBE0 has 1/ε∞ of exact exchange, and HISS is a double range-separated hybrid. Each site is an O that was chosen beside its cell's widest void. \"HSE06, relaxed\" is no single point, but has each structure converged again in HSE06. At each charge DFT relaxed starting structures about the site. Where a first round of those gave a form of the wanted sort, with an even number of electrons, a learned potential proposed more. The lowest form of that sort was taken, which needn't be the lowest in the cell. Where hops were searched, it then settled, step by step, into any lower minimum that it reaches with its charge kept, either over less than 0.2 eV or, if that minimum is no hop away, by a way no higher than its lowest hop. The film wasn't annealed about it. The two added O stay bonded: as a molecule at 0, a superoxide at −1 and a peroxide at −2. Unlike other even forms, the molecule was relaxed with spin, as a triplet, and has to keep at least 1.4 of its spin of 2 on its own atoms. Two separate added O may lie lower, and so may the charge −4, as two oxide ions. The first starts lay within about 3.5 Å of the chosen O, and were followed wherever they relaxed to. No dispersion correction was added, which would lower a molecule's energy in the film. Its turning and rattling are treated as harmonic vibrations, which is crude in a wide void. A hop moves the defect by over 1.5 Å, or changes which anions are bonded to each other. It keeps its charge all the way, and in r²SCAN has a barrier back of at least 0.15 eV. Ways on which the charge leaves for a band weren't aimed at, and don't count. A hop may only cross the void that it's in, and leaving that can take several times as much, so the lowest doesn't show how mobile it is. It starts beside its cell's widest void, so the barriers to leaving that are probably higher than those between narrower places. Only the triplet's moves to other voids were aimed at, and at most sites only to those in which the molecule has at least 1.6 of its spin. That shuts out narrow voids, and any where it shares its spin with the film's O. A way counts if it keeps 1.4 at every minimum, though it may have less at a saddle. Splitting, or bonding to the film's O as a singlet, may be easier. A hop's barrier is r²SCAN's highest saddle over the start, with no zero-point energy or correction for images. Where it has several, those within 0.1 eV of that one were tested too, and some lower ones, as where its prefactor is large. Its rate adds the waiting time over any of them that lengthens the wait by a quarter or more in some method. An untested one may still be the slowest. A rate is along that one way, and counts no time in any minimum but the start. A hop's end may fall further. A single hop may be undone, so these aren't the activation energies of diffusion. A hop is a site's lowest of its sort in r²SCAN, even where the defect would sooner ionise. A site has no value where none of that sort was converged, and may have none where its search suggests a lower one, so those that have one needn't be typical. Nor has it one in a method in which the hop is shallow, with a filled level at its start or a counted saddle over the conduction edge or within 0.3 eV of it. Of a site's hops that end with the same sort of bonds among anions, only the lowest counts, and none does where a lower way was left unjoined. At 14 sites of seven such defects in two compositions, r²SCAN's search was repeated with about twice the starts and paths. Two, of F and Cl in an O's place, found lower starts and hadn't ended. Of the others' 14 lowest barriers, eight stayed within 0.05 eV, and six fell, by 3 to 23%, so a lower hop is often missed. Converged again in cells four times as large, in r²SCAN at the lower cutoff, 13 barriers moved by 0.06 eV (root mean square; 4% of their mean), and one of them by about 20%. Another, which moves 26 atoms, didn't converge there. At the same structures, 94 r²SCAN barriers, none of them O₂'s, differed in VASP by 0.05 eV (root mean square; 4% of their mean), and the oxide ion's by 9%. Against the RPA at the same structures, 131 barriers of F, Cl, N₂ and the oxide ion differed by 8% in r²SCAN, 4% in HSE06, 5% in DD-PBE0 and 14% in HISS (root mean squares, over their mean of 1.3 eV). These defects' prefactors weren't tested, and nor was the harmonic approximation. We know of no measured barrier or rate that is surely this defect's, so these values are unchecked."], "members": [{"member": "cell 1, site 110", "note": "With electrons at the conduction edge, in some method it may sooner change its charge.", "r²SCAN": 2.27, "HSE06": 2.67, "DD-PBE0": 2.74, "HISS": 2.89, "HSE06, relaxed": 2.59}, {"member": "cell 2, site 140", "note": "Its defect led to a lower form of the cell. With electrons at the conduction edge, in some method it may sooner change its charge.", "r²SCAN": 1.33, "HSE06": 1.65, "DD-PBE0": 1.69, "HISS": 1.73, "HSE06, relaxed": 1.59}, {"member": "cell 3, site 99", "note": "With electrons at the conduction edge, in some method it may sooner change its charge.", "r²SCAN": 1.23, "HSE06": 1.31, "DD-PBE0": 1.28, "HISS": 1.28, "HSE06, relaxed": 1.31}, {"member": "cell 5, site 115", "note": "With electrons at the conduction edge, in some method it may sooner change its charge.", "r²SCAN": 1.06, "HSE06": 1.13, "DD-PBE0": 1.11, "HISS": 1.09, "HSE06, relaxed": 1.14}, {"member": "cell 7, site 93", "note": "With electrons at the conduction edge, in some method it may sooner change its charge.", "r²SCAN": 0.86, "HSE06": 0.9, "DD-PBE0": 0.89, "HISS": 0.89, "HSE06, relaxed": 0.94}], "agreement": {"margin": 0.05, "all methods": {"on_each_member's_sign": {"agree": 5, "disagree": 0}, "on_each_pair's_order": {"agree": 10, "disagree": 0}}, "HSE06 against r²SCAN": {"on_each_member's_sign": {"agree": 5, "disagree": 0}, "on_each_pair's_order": {"agree": 10, "disagree": 0}, "mean_difference": 0.182, "mean_absolute_difference_as_percent_of_the_mean_size": 13.5, "mean_absolute_difference_in_changes_between_members_as_percent_of_their_mean_size": 31.4}, "DD-PBE0 against r²SCAN": {"on_each_member's_sign": {"agree": 5, "disagree": 0}, "on_each_pair's_order": {"agree": 10, "disagree": 0}, "mean_difference": 0.192, "mean_absolute_difference_as_percent_of_the_mean_size": 14.2, "mean_absolute_difference_in_changes_between_members_as_percent_of_their_mean_size": 38.5}, "HISS against r²SCAN": {"on_each_member's_sign": {"agree": 5, "disagree": 0}, "on_each_pair's_order": {"agree": 10, "disagree": 0}, "mean_difference": 0.226, "mean_absolute_difference_as_percent_of_the_mean_size": 16.7, "mean_absolute_difference_in_changes_between_members_as_percent_of_their_mean_size": 50.2}, "HSE06, relaxed against r²SCAN": {"on_each_member's_sign": {"agree": 5, "disagree": 0}, "on_each_pair's_order": {"agree": 10, "disagree": 0}, "mean_difference": 0.164, "mean_absolute_difference_as_percent_of_the_mean_size": 12.1, "mean_absolute_difference_in_changes_between_members_as_percent_of_their_mean_size": 21.4}}}, {"quantity": "the level (0/−2) from the conduction edge, in eV", "methods_and_checks": ["Plane-wave PAW DFT in our DFT code, in periodic amorphous cells of about 72 metal atoms that a learned potential quenched and r²SCAN relaxed. r²SCAN found the structures, and the hybrids are single points there. DD-PBE0 has 1/ε∞ of exact exchange, and HISS is a double range-separated hybrid. Each site is an O that was chosen beside its cell's widest void. \"HSE06, relaxed\" is no single point, but has each structure converged again in HSE06. At each charge DFT relaxed starting structures about the site. Where a first round of those gave a form of the wanted sort, with an even number of electrons, a learned potential proposed more. The lowest form of that sort was taken, which needn't be the lowest in the cell. Where hops were searched, it then settled, step by step, into any lower minimum that it reaches with its charge kept, either over less than 0.2 eV or, if that minimum is no hop away, by a way no higher than its lowest hop. The film wasn't annealed about it. The two added O stay bonded: as a molecule at 0, a superoxide at −1 and a peroxide at −2. Unlike other even forms, the molecule was relaxed with spin, as a triplet, and has to keep at least 1.4 of its spin of 2 on its own atoms. Two separate added O may lie lower, and so may the charge −4, as two oxide ions. The first starts lay within about 3.5 Å of the chosen O, and were followed wherever they relaxed to. No dispersion correction was added, which would lower a molecule's energy in the film. Its turning and rattling are treated as harmonic vibrations, which is crude in a wide void. A formation energy has the Fermi level at the same method's conduction edge, counts O from ½O₂ at rest, and has Kumagai and Oba's correction for a charge's images. A level (q/q′) is the Fermi level at which those charges' lowest forms tie. Unless they say otherwise, levels are counted from the same method's conduction edge in the perfect cell, with its atoms at rest, so a positive one is in the band. The valence edge is that cell's highest filled level, and a level under it means that the holes would rather be in the band. Two charges' forms may lie at different places, and what is calculated from both then includes the energy of that move. A site that has no such form, as one that traps nothing, has no value. At 30 sites of ten such defects in three compositions, r²SCAN's search was repeated with up to twice the starts and other random shakes. Of their 55 forms, 51 kept their energy within 0.05 eV. The other four differed by 0.3 to 0.5 eV (20 to 35% of r²SCAN's mean gap), two each way, so a search can miss a lower form. In cells four times as large, relaxed again in r²SCAN at the lower cutoff and with no new search, 55 formation energies moved by 0.13 eV, and 39 levels by 0.12 (root mean squares; both about 9% of that gap). Those of charged added O, of two holes and of two trapped electrons moved by up to 0.5. At the same structures, 16 r²SCAN levels differed in VASP by 0.04 eV, and 47 formation energies by 0.08 (root mean squares; 3 and 6% of that gap). From each method's conduction edge, 27 two-electron levels of added O, and of N, F or Cl in an O's place, lay on average 0.60 eV higher in r²SCAN than in the RPA with G₀W₀'s edge, and 0.42 higher in HSE06 (20 and 14% of G₀W₀'s gap). DD-PBE0's and HISS's differed from the RPA's by 2 and 4% of it (root mean squares). No energy or level of this defect in an amorphous film was compared with a measurement, so those and their trends with composition are unchecked. We found no sound measured energy of a peroxide of In, Ga or Zn. In crystals, the enthalpies of making Li₂O₂, SrO₂ and BaO₂ from their metals' oxides and O₂ were compared with measured ones, at 298 K and with r²SCAN's harmonic modes. HSE06's were too high by 0.29 eV for each added O (a root mean square; 49% of their size), which misses our bar of 0.2 eV, DD-PBE0's by 49%, HISS's by 41% and r²SCAN's by 27%. HSE06's changes between metals were off by 17% of the measured changes, within our bar of 50%. HSE06's gap of amorphous InGaZnO₄ is 21% under measured ones, and DD-PBE0's and HISS's are 8 to 9% over."], "members": [{"member": "cell 1, site 110", "r²SCAN": -0.34, "HSE06": -0.59, "DD-PBE0": -1.1, "HISS": -1.02, "HSE06, relaxed": -0.61}, {"member": "cell 2, site 140", "note": "Its defect led to a lower form of the cell. Its charges' forms lie 4.7 Å apart.", "r²SCAN": -0.35, "HSE06": -0.61, "DD-PBE0": -1.12, "HISS": -1.06, "HSE06, relaxed": -0.63}, {"member": "cell 3, site 99", "r²SCAN": -0.48, "HSE06": -0.71, "DD-PBE0": -1.22, "HISS": -1.17, "HSE06, relaxed": -0.72}, {"member": "cell 4, site 80", "note": "Its charges' forms lie 2.1 Å apart.", "r²SCAN": -0.42, "HSE06": -0.68, "DD-PBE0": -1.19, "HISS": -1.17, "HSE06, relaxed": -0.69}, {"member": "cell 5, site 115", "note": "Its charges' forms lie 3.0 Å apart.", "r²SCAN": -0.44, "HSE06": -0.66, "DD-PBE0": -1.14, "HISS": -1.0, "HSE06, relaxed": -0.68}, {"member": "cell 6, site 88", "note": "Its charges' forms lie 2.1 Å apart.", "r²SCAN": -0.52, "HSE06": -0.75, "DD-PBE0": -1.24, "HISS": -1.09, "HSE06, relaxed": -0.77}, {"member": "cell 7, site 93", "r²SCAN": -0.62, "HSE06": -0.94, "DD-PBE0": -1.45, "HISS": -1.36, "HSE06, relaxed": -0.93}], "agreement": {"margin": 0.05, "all methods": {"on_each_member's_sign": {"agree": 7, "disagree": 0}, "on_each_pair's_order": {"agree": 12, "disagree": 2, "too_close_to_tell": 7}}, "HSE06 against r²SCAN": {"on_each_member's_sign": {"agree": 7, "disagree": 0}, "on_each_pair's_order": {"agree": 15, "disagree": 0, "too_close_to_tell": 6}, "mean_difference": -0.253, "mean_absolute_difference_as_percent_of_the_mean_size": 55.8, "mean_absolute_difference_in_changes_between_members_as_percent_of_their_mean_size": 31.5}, "DD-PBE0 against r²SCAN": {"on_each_member's_sign": {"agree": 7, "disagree": 0}, "on_each_pair's_order": {"agree": 13, "disagree": 0, "too_close_to_tell": 8}, "mean_difference": -0.756, "mean_absolute_difference_as_percent_of_the_mean_size": 166.9, "mean_absolute_difference_in_changes_between_members_as_percent_of_their_mean_size": 41.9}, "HISS against r²SCAN": {"on_each_member's_sign": {"agree": 7, "disagree": 0}, "on_each_pair's_order": {"agree": 12, "disagree": 2, "too_close_to_tell": 7}, "mean_difference": -0.671, "mean_absolute_difference_as_percent_of_the_mean_size": 148.3, "mean_absolute_difference_in_changes_between_members_as_percent_of_their_mean_size": 75.8}, "HSE06, relaxed against r²SCAN": {"on_each_member's_sign": {"agree": 7, "disagree": 0}, "on_each_pair's_order": {"agree": 15, "disagree": 0, "too_close_to_tell": 6}, "mean_difference": -0.266, "mean_absolute_difference_as_percent_of_the_mean_size": 58.7, "mean_absolute_difference_in_changes_between_members_as_percent_of_their_mean_size": 25.0}}}, {"quantity": "the level (0/−1) from the conduction edge, in eV", "methods_and_checks": ["Plane-wave PAW DFT in our DFT code, in periodic amorphous cells of about 72 metal atoms that a learned potential quenched and r²SCAN relaxed. r²SCAN found the structures, and the hybrids are single points there. DD-PBE0 has 1/ε∞ of exact exchange, and HISS is a double range-separated hybrid. Each site is an O that was chosen beside its cell's widest void. \"HSE06, relaxed\" is no single point, but has each structure converged again in HSE06. At each charge DFT relaxed starting structures about the site. Where a first round of those gave a form of the wanted sort, with an even number of electrons, a learned potential proposed more. The lowest form of that sort was taken, which needn't be the lowest in the cell. Where hops were searched, it then settled, step by step, into any lower minimum that it reaches with its charge kept, either over less than 0.2 eV or, if that minimum is no hop away, by a way no higher than its lowest hop. The film wasn't annealed about it. The two added O stay bonded: as a molecule at 0, a superoxide at −1 and a peroxide at −2. Unlike other even forms, the molecule was relaxed with spin, as a triplet, and has to keep at least 1.4 of its spin of 2 on its own atoms. Two separate added O may lie lower, and so may the charge −4, as two oxide ions. The first starts lay within about 3.5 Å of the chosen O, and were followed wherever they relaxed to. No dispersion correction was added, which would lower a molecule's energy in the film. Its turning and rattling are treated as harmonic vibrations, which is crude in a wide void. A formation energy has the Fermi level at the same method's conduction edge, counts O from ½O₂ at rest, and has Kumagai and Oba's correction for a charge's images. A level (q/q′) is the Fermi level at which those charges' lowest forms tie. Unless they say otherwise, levels are counted from the same method's conduction edge in the perfect cell, with its atoms at rest, so a positive one is in the band. The valence edge is that cell's highest filled level, and a level under it means that the holes would rather be in the band. Two charges' forms may lie at different places, and what is calculated from both then includes the energy of that move. A site that has no such form, as one that traps nothing, has no value. At 30 sites of ten such defects in three compositions, r²SCAN's search was repeated with up to twice the starts and other random shakes. Of their 55 forms, 51 kept their energy within 0.05 eV. The other four differed by 0.3 to 0.5 eV (20 to 35% of r²SCAN's mean gap), two each way, so a search can miss a lower form. In cells four times as large, relaxed again in r²SCAN at the lower cutoff and with no new search, 55 formation energies moved by 0.13 eV, and 39 levels by 0.12 (root mean squares; both about 9% of that gap). Those of charged added O, of two holes and of two trapped electrons moved by up to 0.5. At the same structures, 16 r²SCAN levels differed in VASP by 0.04 eV, and 47 formation energies by 0.08 (root mean squares; 3 and 6% of that gap). From each method's conduction edge, 27 two-electron levels of added O, and of N, F or Cl in an O's place, lay on average 0.60 eV higher in r²SCAN than in the RPA with G₀W₀'s edge, and 0.42 higher in HSE06 (20 and 14% of G₀W₀'s gap). DD-PBE0's and HISS's differed from the RPA's by 2 and 4% of it (root mean squares). No energy or level of this defect in an amorphous film was compared with a measurement, so those and their trends with composition are unchecked. We found no sound measured energy of a peroxide of In, Ga or Zn. In crystals, the enthalpies of making Li₂O₂, SrO₂ and BaO₂ from their metals' oxides and O₂ were compared with measured ones, at 298 K and with r²SCAN's harmonic modes. HSE06's were too high by 0.29 eV for each added O (a root mean square; 49% of their size), which misses our bar of 0.2 eV, DD-PBE0's by 49%, HISS's by 41% and r²SCAN's by 27%. HSE06's changes between metals were off by 17% of the measured changes, within our bar of 50%. HSE06's gap of amorphous InGaZnO₄ is 21% under measured ones, and DD-PBE0's and HISS's are 8 to 9% over."], "members": [{"member": "cell 1, site 110", "r²SCAN": -0.41, "HSE06": -0.71, "DD-PBE0": -1.23, "HISS": -1.17, "HSE06, relaxed": -0.74}, {"member": "cell 2, site 140", "note": "Its defect led to a lower form of the cell. Its charges' forms lie 4.9 Å apart.", "r²SCAN": -0.26, "HSE06": -0.48, "DD-PBE0": -0.97, "HISS": -0.91, "HSE06, relaxed": -0.5}, {"member": "cell 3, site 99", "r²SCAN": -0.46, "HSE06": -0.73, "DD-PBE0": -1.23, "HISS": -1.17, "HSE06, relaxed": -0.76}, {"member": "cell 4, site 80", "r²SCAN": -0.34, "HSE06": -0.62, "DD-PBE0": -1.13, "HISS": -1.06, "HSE06, relaxed": -0.63}, {"member": "cell 5, site 115", "note": "Its charges' forms lie 2.4 Å apart.", "r²SCAN": -0.48, "HSE06": -0.71, "DD-PBE0": -1.2, "HISS": -1.05, "HSE06, relaxed": -0.72}, {"member": "cell 6, site 88", "r²SCAN": -0.47, "HSE06": -0.68, "DD-PBE0": -1.18, "HISS": -1.04, "HSE06, relaxed": -0.7}, {"member": "cell 7, site 93", "r²SCAN": -0.86, "HSE06": -1.21, "DD-PBE0": -1.72, "HISS": -1.64, "HSE06, relaxed": -1.19}], "agreement": {"margin": 0.05, "all methods": {"on_each_member's_sign": {"agree": 7, "disagree": 0}, "on_each_pair's_order": {"agree": 13, "disagree": 2, "too_close_to_tell": 6}}, "HSE06 against r²SCAN": {"on_each_member's_sign": {"agree": 7, "disagree": 0}, "on_each_pair's_order": {"agree": 15, "disagree": 0, "too_close_to_tell": 6}, "mean_difference": -0.266, "mean_absolute_difference_as_percent_of_the_mean_size": 56.7, "mean_absolute_difference_in_changes_between_members_as_percent_of_their_mean_size": 29.4}, "DD-PBE0 against r²SCAN": {"on_each_member's_sign": {"agree": 7, "disagree": 0}, "on_each_pair's_order": {"agree": 14, "disagree": 0, "too_close_to_tell": 7}, "mean_difference": -0.769, "mean_absolute_difference_as_percent_of_the_mean_size": 164.0, "mean_absolute_difference_in_changes_between_members_as_percent_of_their_mean_size": 34.6}, "HISS against r²SCAN": {"on_each_member's_sign": {"agree": 7, "disagree": 0}, "on_each_pair's_order": {"agree": 13, "disagree": 2, "too_close_to_tell": 6}, "mean_difference": -0.68, "mean_absolute_difference_as_percent_of_the_mean_size": 145.1, "mean_absolute_difference_in_changes_between_members_as_percent_of_their_mean_size": 50.5}, "HSE06, relaxed against r²SCAN": {"on_each_member's_sign": {"agree": 7, "disagree": 0}, "on_each_pair's_order": {"agree": 15, "disagree": 0, "too_close_to_tell": 6}, "mean_difference": -0.28, "mean_absolute_difference_as_percent_of_the_mean_size": 59.8, "mean_absolute_difference_in_changes_between_members_as_percent_of_their_mean_size": 25.2}}}, {"quantity": "the level (−1/−2) from the conduction edge, in eV", "methods_and_checks": ["Plane-wave PAW DFT in our DFT code, in periodic amorphous cells of about 72 metal atoms that a learned potential quenched and r²SCAN relaxed. r²SCAN found the structures, and the hybrids are single points there. DD-PBE0 has 1/ε∞ of exact exchange, and HISS is a double range-separated hybrid. Each site is an O that was chosen beside its cell's widest void. \"HSE06, relaxed\" is no single point, but has each structure converged again in HSE06. At each charge DFT relaxed starting structures about the site. Where a first round of those gave a form of the wanted sort, with an even number of electrons, a learned potential proposed more. The lowest form of that sort was taken, which needn't be the lowest in the cell. Where hops were searched, it then settled, step by step, into any lower minimum that it reaches with its charge kept, either over less than 0.2 eV or, if that minimum is no hop away, by a way no higher than its lowest hop. The film wasn't annealed about it. The two added O stay bonded: as a molecule at 0, a superoxide at −1 and a peroxide at −2. Unlike other even forms, the molecule was relaxed with spin, as a triplet, and has to keep at least 1.4 of its spin of 2 on its own atoms. Two separate added O may lie lower, and so may the charge −4, as two oxide ions. The first starts lay within about 3.5 Å of the chosen O, and were followed wherever they relaxed to. No dispersion correction was added, which would lower a molecule's energy in the film. Its turning and rattling are treated as harmonic vibrations, which is crude in a wide void. A formation energy has the Fermi level at the same method's conduction edge, counts O from ½O₂ at rest, and has Kumagai and Oba's correction for a charge's images. A level (q/q′) is the Fermi level at which those charges' lowest forms tie. Unless they say otherwise, levels are counted from the same method's conduction edge in the perfect cell, with its atoms at rest, so a positive one is in the band. The valence edge is that cell's highest filled level, and a level under it means that the holes would rather be in the band. Two charges' forms may lie at different places, and what is calculated from both then includes the energy of that move. A site that has no such form, as one that traps nothing, has no value. At 30 sites of ten such defects in three compositions, r²SCAN's search was repeated with up to twice the starts and other random shakes. Of their 55 forms, 51 kept their energy within 0.05 eV. The other four differed by 0.3 to 0.5 eV (20 to 35% of r²SCAN's mean gap), two each way, so a search can miss a lower form. In cells four times as large, relaxed again in r²SCAN at the lower cutoff and with no new search, 55 formation energies moved by 0.13 eV, and 39 levels by 0.12 (root mean squares; both about 9% of that gap). Those of charged added O, of two holes and of two trapped electrons moved by up to 0.5. At the same structures, 16 r²SCAN levels differed in VASP by 0.04 eV, and 47 formation energies by 0.08 (root mean squares; 3 and 6% of that gap). From each method's conduction edge, 27 two-electron levels of added O, and of N, F or Cl in an O's place, lay on average 0.60 eV higher in r²SCAN than in the RPA with G₀W₀'s edge, and 0.42 higher in HSE06 (20 and 14% of G₀W₀'s gap). DD-PBE0's and HISS's differed from the RPA's by 2 and 4% of it (root mean squares). No energy or level of this defect in an amorphous film was compared with a measurement, so those and their trends with composition are unchecked. We found no sound measured energy of a peroxide of In, Ga or Zn. In crystals, the enthalpies of making Li₂O₂, SrO₂ and BaO₂ from their metals' oxides and O₂ were compared with measured ones, at 298 K and with r²SCAN's harmonic modes. HSE06's were too high by 0.29 eV for each added O (a root mean square; 49% of their size), which misses our bar of 0.2 eV, DD-PBE0's by 49%, HISS's by 41% and r²SCAN's by 27%. HSE06's changes between metals were off by 17% of the measured changes, within our bar of 50%. HSE06's gap of amorphous InGaZnO₄ is 21% under measured ones, and DD-PBE0's and HISS's are 8 to 9% over."], "members": [{"member": "cell 1, site 110", "r²SCAN": -0.27, "HSE06": -0.47, "DD-PBE0": -0.98, "HISS": -0.87, "HSE06, relaxed": -0.48}, {"member": "cell 2, site 140", "note": "Its defect led to a lower form of the cell.", "r²SCAN": -0.45, "HSE06": -0.75, "DD-PBE0": -1.26, "HISS": -1.2, "HSE06, relaxed": -0.76}, {"member": "cell 3, site 99", "r²SCAN": -0.49, "HSE06": -0.68, "DD-PBE0": -1.2, "HISS": -1.17, "HSE06, relaxed": -0.69}, {"member": "cell 4, site 80", "r²SCAN": -0.5, "HSE06": -0.73, "DD-PBE0": -1.26, "HISS": -1.28, "HSE06, relaxed": -0.75}, {"member": "cell 5, site 115", "r²SCAN": -0.39, "HSE06": -0.61, "DD-PBE0": -1.09, "HISS": -0.94, "HSE06, relaxed": -0.63}, {"member": "cell 6, site 88", "r²SCAN": -0.57, "HSE06": -0.82, "DD-PBE0": -1.29, "HISS": -1.15, "HSE06, relaxed": -0.83}, {"member": "cell 7, site 93", "r²SCAN": -0.38, "HSE06": -0.66, "DD-PBE0": -1.17, "HISS": -1.09, "HSE06, relaxed": -0.67}], "agreement": {"margin": 0.05, "all methods": {"on_each_member's_sign": {"agree": 7, "disagree": 0}, "on_each_pair's_order": {"agree": 13, "disagree": 1, "too_close_to_tell": 7}}, "HSE06 against r²SCAN": {"on_each_member's_sign": {"agree": 7, "disagree": 0}, "on_each_pair's_order": {"agree": 16, "disagree": 0, "too_close_to_tell": 5}, "mean_difference": -0.239, "mean_absolute_difference_as_percent_of_the_mean_size": 54.8, "mean_absolute_difference_in_changes_between_members_as_percent_of_their_mean_size": 41.9}, "DD-PBE0 against r²SCAN": {"on_each_member's_sign": {"agree": 7, "disagree": 0}, "on_each_pair's_order": {"agree": 14, "disagree": 0, "too_close_to_tell": 7}, "mean_difference": -0.743, "mean_absolute_difference_as_percent_of_the_mean_size": 170.5, "mean_absolute_difference_in_changes_between_members_as_percent_of_their_mean_size": 43.5}, "HISS against r²SCAN": {"on_each_member's_sign": {"agree": 7, "disagree": 0}, "on_each_pair's_order": {"agree": 14, "disagree": 1, "too_close_to_tell": 6}, "mean_difference": -0.664, "mean_absolute_difference_as_percent_of_the_mean_size": 152.5, "mean_absolute_difference_in_changes_between_members_as_percent_of_their_mean_size": 91.9}, "HSE06, relaxed against r²SCAN": {"on_each_member's_sign": {"agree": 7, "disagree": 0}, "on_each_pair's_order": {"agree": 16, "disagree": 0, "too_close_to_tell": 5}, "mean_difference": -0.251, "mean_absolute_difference_as_percent_of_the_mean_size": 57.7, "mean_absolute_difference_in_changes_between_members_as_percent_of_their_mean_size": 41.1}}}, {"quantity": "the correlation energy U, which is the second electron's level less the first's, in eV", "methods_and_checks": ["Plane-wave PAW DFT in our DFT code, in periodic amorphous cells of about 72 metal atoms that a learned potential quenched and r²SCAN relaxed. r²SCAN found the structures, and the hybrids are single points there. DD-PBE0 has 1/ε∞ of exact exchange, and HISS is a double range-separated hybrid. Each site is an O that was chosen beside its cell's widest void. \"HSE06, relaxed\" is no single point, but has each structure converged again in HSE06. At each charge DFT relaxed starting structures about the site. Where a first round of those gave a form of the wanted sort, with an even number of electrons, a learned potential proposed more. The lowest form of that sort was taken, which needn't be the lowest in the cell. Where hops were searched, it then settled, step by step, into any lower minimum that it reaches with its charge kept, either over less than 0.2 eV or, if that minimum is no hop away, by a way no higher than its lowest hop. The film wasn't annealed about it. The two added O stay bonded: as a molecule at 0, a superoxide at −1 and a peroxide at −2. Unlike other even forms, the molecule was relaxed with spin, as a triplet, and has to keep at least 1.4 of its spin of 2 on its own atoms. Two separate added O may lie lower, and so may the charge −4, as two oxide ions. The first starts lay within about 3.5 Å of the chosen O, and were followed wherever they relaxed to. No dispersion correction was added, which would lower a molecule's energy in the film. Its turning and rattling are treated as harmonic vibrations, which is crude in a wide void. A formation energy has the Fermi level at the same method's conduction edge, counts O from ½O₂ at rest, and has Kumagai and Oba's correction for a charge's images. A level (q/q′) is the Fermi level at which those charges' lowest forms tie. Unless they say otherwise, levels are counted from the same method's conduction edge in the perfect cell, with its atoms at rest, so a positive one is in the band. The valence edge is that cell's highest filled level, and a level under it means that the holes would rather be in the band. Two charges' forms may lie at different places, and what is calculated from both then includes the energy of that move. A site that has no such form, as one that traps nothing, has no value. At 30 sites of ten such defects in three compositions, r²SCAN's search was repeated with up to twice the starts and other random shakes. Of their 55 forms, 51 kept their energy within 0.05 eV. The other four differed by 0.3 to 0.5 eV (20 to 35% of r²SCAN's mean gap), two each way, so a search can miss a lower form. In cells four times as large, relaxed again in r²SCAN at the lower cutoff and with no new search, 55 formation energies moved by 0.13 eV, and 39 levels by 0.12 (root mean squares; both about 9% of that gap). Those of charged added O, of two holes and of two trapped electrons moved by up to 0.5. At the same structures, 16 r²SCAN levels differed in VASP by 0.04 eV, and 47 formation energies by 0.08 (root mean squares; 3 and 6% of that gap). From each method's conduction edge, 27 two-electron levels of added O, and of N, F or Cl in an O's place, lay on average 0.60 eV higher in r²SCAN than in the RPA with G₀W₀'s edge, and 0.42 higher in HSE06 (20 and 14% of G₀W₀'s gap). DD-PBE0's and HISS's differed from the RPA's by 2 and 4% of it (root mean squares). No energy or level of this defect in an amorphous film was compared with a measurement, so those and their trends with composition are unchecked. We found no sound measured energy of a peroxide of In, Ga or Zn. In crystals, the enthalpies of making Li₂O₂, SrO₂ and BaO₂ from their metals' oxides and O₂ were compared with measured ones, at 298 K and with r²SCAN's harmonic modes. HSE06's were too high by 0.29 eV for each added O (a root mean square; 49% of their size), which misses our bar of 0.2 eV, DD-PBE0's by 49%, HISS's by 41% and r²SCAN's by 27%. HSE06's changes between metals were off by 17% of the measured changes, within our bar of 50%. HSE06's gap of amorphous InGaZnO₄ is 21% under measured ones, and DD-PBE0's and HISS's are 8 to 9% over."], "members": [{"member": "cell 1, site 110", "r²SCAN": 0.14, "HSE06": 0.24, "DD-PBE0": 0.25, "HISS": 0.29, "HSE06, relaxed": 0.27}, {"member": "cell 2, site 140", "note": "Its defect led to a lower form of the cell. Its charges' forms lie up to 4.9 Å apart.", "r²SCAN": -0.2, "HSE06": -0.27, "DD-PBE0": -0.29, "HISS": -0.29, "HSE06, relaxed": -0.26}, {"member": "cell 3, site 99", "r²SCAN": -0.03, "HSE06": 0.05, "DD-PBE0": 0.03, "HISS": -0.01, "HSE06, relaxed": 0.06}, {"member": "cell 4, site 80", "note": "Its charges' forms lie up to 2.1 Å apart.", "r²SCAN": -0.16, "HSE06": -0.1, "DD-PBE0": -0.13, "HISS": -0.22, "HSE06, relaxed": -0.12}, {"member": "cell 5, site 115", "note": "Its charges' forms lie up to 3.0 Å apart.", "r²SCAN": 0.09, "HSE06": 0.1, "DD-PBE0": 0.11, "HISS": 0.12, "HSE06, relaxed": 0.09}, {"member": "cell 6, site 88", "note": "Its charges' forms lie up to 2.1 Å apart.", "r²SCAN": -0.11, "HSE06": -0.13, "DD-PBE0": -0.12, "HISS": -0.1, "HSE06, relaxed": -0.13}, {"member": "cell 7, site 93", "r²SCAN": 0.49, "HSE06": 0.55, "DD-PBE0": 0.55, "HISS": 0.56, "HSE06, relaxed": 0.52}], "agreement": {"margin": 0.05, "all methods": {"on_each_member's_sign": {"agree": 6, "disagree": 0, "too_close_to_tell": 1}, "on_each_pair's_order": {"agree": 17, "disagree": 0, "too_close_to_tell": 4}}, "HSE06 against r²SCAN": {"on_each_member's_sign": {"agree": 6, "disagree": 0, "too_close_to_tell": 1}, "on_each_pair's_order": {"agree": 17, "disagree": 0, "too_close_to_tell": 4}, "mean_difference": 0.0314, "mean_absolute_difference_as_percent_of_the_mean_size": 32.8, "mean_absolute_difference_in_changes_between_members_as_percent_of_their_mean_size": 26.5}, "DD-PBE0 against r²SCAN": {"on_each_member's_sign": {"agree": 6, "disagree": 0, "too_close_to_tell": 1}, "on_each_pair's_order": {"agree": 18, "disagree": 0, "too_close_to_tell": 3}, "mean_difference": 0.0257, "mean_absolute_difference_as_percent_of_the_mean_size": 31.1, "mean_absolute_difference_in_changes_between_members_as_percent_of_their_mean_size": 27.2}, "HISS against r²SCAN": {"on_each_member's_sign": {"agree": 6, "disagree": 0, "too_close_to_tell": 1}, "on_each_pair's_order": {"agree": 18, "disagree": 0, "too_close_to_tell": 3}, "mean_difference": 0.0186, "mean_absolute_difference_as_percent_of_the_mean_size": 35.2, "mean_absolute_difference_in_changes_between_members_as_percent_of_their_mean_size": 34.8}, "HSE06, relaxed against r²SCAN": {"on_each_member's_sign": {"agree": 6, "disagree": 0, "too_close_to_tell": 1}, "on_each_pair's_order": {"agree": 17, "disagree": 0, "too_close_to_tell": 4}, "mean_difference": 0.03, "mean_absolute_difference_as_percent_of_the_mean_size": 30.3, "mean_absolute_difference_in_changes_between_members_as_percent_of_their_mean_size": 28.9}}}, {"quantity": "the formation energy at charge 0, in eV", "methods_and_checks": ["Plane-wave PAW DFT in our DFT code, in periodic amorphous cells of about 72 metal atoms that a learned potential quenched and r²SCAN relaxed. r²SCAN found the structures, and the hybrids are single points there. DD-PBE0 has 1/ε∞ of exact exchange, and HISS is a double range-separated hybrid. Each site is an O that was chosen beside its cell's widest void. \"HSE06, relaxed\" is no single point, but has each structure converged again in HSE06. At each charge DFT relaxed starting structures about the site. Where a first round of those gave a form of the wanted sort, with an even number of electrons, a learned potential proposed more. The lowest form of that sort was taken, which needn't be the lowest in the cell. Where hops were searched, it then settled, step by step, into any lower minimum that it reaches with its charge kept, either over less than 0.2 eV or, if that minimum is no hop away, by a way no higher than its lowest hop. The film wasn't annealed about it. The two added O stay bonded: as a molecule at 0, a superoxide at −1 and a peroxide at −2. Unlike other even forms, the molecule was relaxed with spin, as a triplet, and has to keep at least 1.4 of its spin of 2 on its own atoms. Two separate added O may lie lower, and so may the charge −4, as two oxide ions. The first starts lay within about 3.5 Å of the chosen O, and were followed wherever they relaxed to. No dispersion correction was added, which would lower a molecule's energy in the film. Its turning and rattling are treated as harmonic vibrations, which is crude in a wide void. A formation energy has the Fermi level at the same method's conduction edge, counts O from ½O₂ at rest, and has Kumagai and Oba's correction for a charge's images. A level (q/q′) is the Fermi level at which those charges' lowest forms tie. Unless they say otherwise, levels are counted from the same method's conduction edge in the perfect cell, with its atoms at rest, so a positive one is in the band. The valence edge is that cell's highest filled level, and a level under it means that the holes would rather be in the band. Two charges' forms may lie at different places, and what is calculated from both then includes the energy of that move. A site that has no such form, as one that traps nothing, has no value. At 30 sites of ten such defects in three compositions, r²SCAN's search was repeated with up to twice the starts and other random shakes. Of their 55 forms, 51 kept their energy within 0.05 eV. The other four differed by 0.3 to 0.5 eV (20 to 35% of r²SCAN's mean gap), two each way, so a search can miss a lower form. In cells four times as large, relaxed again in r²SCAN at the lower cutoff and with no new search, 55 formation energies moved by 0.13 eV, and 39 levels by 0.12 (root mean squares; both about 9% of that gap). Those of charged added O, of two holes and of two trapped electrons moved by up to 0.5. At the same structures, 16 r²SCAN levels differed in VASP by 0.04 eV, and 47 formation energies by 0.08 (root mean squares; 3 and 6% of that gap). From each method's conduction edge, 27 two-electron levels of added O, and of N, F or Cl in an O's place, lay on average 0.60 eV higher in r²SCAN than in the RPA with G₀W₀'s edge, and 0.42 higher in HSE06 (20 and 14% of G₀W₀'s gap). DD-PBE0's and HISS's differed from the RPA's by 2 and 4% of it (root mean squares). No energy or level of this defect in an amorphous film was compared with a measurement, so those and their trends with composition are unchecked. We found no sound measured energy of a peroxide of In, Ga or Zn. In crystals, the enthalpies of making Li₂O₂, SrO₂ and BaO₂ from their metals' oxides and O₂ were compared with measured ones, at 298 K and with r²SCAN's harmonic modes. HSE06's were too high by 0.29 eV for each added O (a root mean square; 49% of their size), which misses our bar of 0.2 eV, DD-PBE0's by 49%, HISS's by 41% and r²SCAN's by 27%. HSE06's changes between metals were off by 17% of the measured changes, within our bar of 50%. HSE06's gap of amorphous InGaZnO₄ is 21% under measured ones, and DD-PBE0's and HISS's are 8 to 9% over."], "members": [{"member": "cell 1, site 110", "r²SCAN": -0.04, "HSE06": 0.32, "DD-PBE0": 0.3, "HISS": 0.25, "HSE06, relaxed": 0.3}, {"member": "cell 2, site 140", "note": "Its defect led to a lower form of the cell.", "r²SCAN": 0.66, "HSE06": 1.12, "DD-PBE0": 1.09, "HISS": 1.02, "HSE06, relaxed": 1.11}, {"member": "cell 3, site 99", "r²SCAN": -0.02, "HSE06": 0.33, "DD-PBE0": 0.3, "HISS": 0.23, "HSE06, relaxed": 0.33}, {"member": "cell 4, site 80", "r²SCAN": -0.11, "HSE06": 0.2, "DD-PBE0": 0.18, "HISS": 0.14, "HSE06, relaxed": 0.19}, {"member": "cell 5, site 115", "r²SCAN": 0.12, "HSE06": 0.49, "DD-PBE0": 0.47, "HISS": 0.41, "HSE06, relaxed": 0.48}, {"member": "cell 6, site 88", "r²SCAN": 0.0, "HSE06": 0.35, "DD-PBE0": 0.34, "HISS": 0.3, "HSE06, relaxed": 0.35}, {"member": "cell 7, site 93", "r²SCAN": 0.31, "HSE06": 0.82, "DD-PBE0": 0.81, "HISS": 0.78, "HSE06, relaxed": 0.76}], "agreement": {"margin": 0.05, "all methods": {"on_each_member's_sign": {"agree": 3, "disagree": 1, "too_close_to_tell": 3}, "on_each_pair's_order": {"agree": 18, "disagree": 0, "too_close_to_tell": 3}}, "HSE06 against r²SCAN": {"on_each_member's_sign": {"agree": 3, "disagree": 1, "too_close_to_tell": 3}, "on_each_pair's_order": {"agree": 18, "disagree": 0, "too_close_to_tell": 3}, "mean_difference": 0.387, "mean_absolute_difference_as_percent_of_the_mean_size": 215.1, "mean_absolute_difference_in_changes_between_members_as_percent_of_their_mean_size": 26.7}, "DD-PBE0 against r²SCAN": {"on_each_member's_sign": {"agree": 3, "disagree": 1, "too_close_to_tell": 3}, "on_each_pair's_order": {"agree": 18, "disagree": 0, "too_close_to_tell": 3}, "mean_difference": 0.367, "mean_absolute_difference_as_percent_of_the_mean_size": 204.0, "mean_absolute_difference_in_changes_between_members_as_percent_of_their_mean_size": 27.3}, "HISS against r²SCAN": {"on_each_member's_sign": {"agree": 3, "disagree": 1, "too_close_to_tell": 3}, "on_each_pair's_order": {"agree": 18, "disagree": 0, "too_close_to_tell": 3}, "mean_difference": 0.316, "mean_absolute_difference_as_percent_of_the_mean_size": 175.4, "mean_absolute_difference_in_changes_between_members_as_percent_of_their_mean_size": 28.3}, "HSE06, relaxed against r²SCAN": {"on_each_member's_sign": {"agree": 3, "disagree": 1, "too_close_to_tell": 3}, "on_each_pair's_order": {"agree": 18, "disagree": 0, "too_close_to_tell": 3}, "mean_difference": 0.371, "mean_absolute_difference_as_percent_of_the_mean_size": 206.3, "mean_absolute_difference_in_changes_between_members_as_percent_of_their_mean_size": 21.6}}}, {"quantity": "the formation energy at charge −1, in eV", "methods_and_checks": ["Plane-wave PAW DFT in our DFT code, in periodic amorphous cells of about 72 metal atoms that a learned potential quenched and r²SCAN relaxed. r²SCAN found the structures, and the hybrids are single points there. DD-PBE0 has 1/ε∞ of exact exchange, and HISS is a double range-separated hybrid. Each site is an O that was chosen beside its cell's widest void. \"HSE06, relaxed\" is no single point, but has each structure converged again in HSE06. At each charge DFT relaxed starting structures about the site. Where a first round of those gave a form of the wanted sort, with an even number of electrons, a learned potential proposed more. The lowest form of that sort was taken, which needn't be the lowest in the cell. Where hops were searched, it then settled, step by step, into any lower minimum that it reaches with its charge kept, either over less than 0.2 eV or, if that minimum is no hop away, by a way no higher than its lowest hop. The film wasn't annealed about it. The two added O stay bonded: as a molecule at 0, a superoxide at −1 and a peroxide at −2. Unlike other even forms, the molecule was relaxed with spin, as a triplet, and has to keep at least 1.4 of its spin of 2 on its own atoms. Two separate added O may lie lower, and so may the charge −4, as two oxide ions. The first starts lay within about 3.5 Å of the chosen O, and were followed wherever they relaxed to. No dispersion correction was added, which would lower a molecule's energy in the film. Its turning and rattling are treated as harmonic vibrations, which is crude in a wide void. A formation energy has the Fermi level at the same method's conduction edge, counts O from ½O₂ at rest, and has Kumagai and Oba's correction for a charge's images. A level (q/q′) is the Fermi level at which those charges' lowest forms tie. Unless they say otherwise, levels are counted from the same method's conduction edge in the perfect cell, with its atoms at rest, so a positive one is in the band. The valence edge is that cell's highest filled level, and a level under it means that the holes would rather be in the band. Two charges' forms may lie at different places, and what is calculated from both then includes the energy of that move. A site that has no such form, as one that traps nothing, has no value. At 30 sites of ten such defects in three compositions, r²SCAN's search was repeated with up to twice the starts and other random shakes. Of their 55 forms, 51 kept their energy within 0.05 eV. The other four differed by 0.3 to 0.5 eV (20 to 35% of r²SCAN's mean gap), two each way, so a search can miss a lower form. In cells four times as large, relaxed again in r²SCAN at the lower cutoff and with no new search, 55 formation energies moved by 0.13 eV, and 39 levels by 0.12 (root mean squares; both about 9% of that gap). Those of charged added O, of two holes and of two trapped electrons moved by up to 0.5. At the same structures, 16 r²SCAN levels differed in VASP by 0.04 eV, and 47 formation energies by 0.08 (root mean squares; 3 and 6% of that gap). From each method's conduction edge, 27 two-electron levels of added O, and of N, F or Cl in an O's place, lay on average 0.60 eV higher in r²SCAN than in the RPA with G₀W₀'s edge, and 0.42 higher in HSE06 (20 and 14% of G₀W₀'s gap). DD-PBE0's and HISS's differed from the RPA's by 2 and 4% of it (root mean squares). No energy or level of this defect in an amorphous film was compared with a measurement, so those and their trends with composition are unchecked. We found no sound measured energy of a peroxide of In, Ga or Zn. In crystals, the enthalpies of making Li₂O₂, SrO₂ and BaO₂ from their metals' oxides and O₂ were compared with measured ones, at 298 K and with r²SCAN's harmonic modes. HSE06's were too high by 0.29 eV for each added O (a root mean square; 49% of their size), which misses our bar of 0.2 eV, DD-PBE0's by 49%, HISS's by 41% and r²SCAN's by 27%. HSE06's changes between metals were off by 17% of the measured changes, within our bar of 50%. HSE06's gap of amorphous InGaZnO₄ is 21% under measured ones, and DD-PBE0's and HISS's are 8 to 9% over."], "members": [{"member": "cell 1, site 110", "r²SCAN": -0.45, "HSE06": -0.39, "DD-PBE0": -0.93, "HISS": -0.92, "HSE06, relaxed": -0.44}, {"member": "cell 2, site 140", "note": "Its defect led to a lower form of the cell.", "r²SCAN": 0.4, "HSE06": 0.65, "DD-PBE0": 0.11, "HISS": 0.1, "HSE06, relaxed": 0.61}, {"member": "cell 3, site 99", "r²SCAN": -0.49, "HSE06": -0.4, "DD-PBE0": -0.93, "HISS": -0.94, "HSE06, relaxed": -0.43}, {"member": "cell 4, site 80", "r²SCAN": -0.45, "HSE06": -0.43, "DD-PBE0": -0.94, "HISS": -0.92, "HSE06, relaxed": -0.44}, {"member": "cell 5, site 115", "r²SCAN": -0.36, "HSE06": -0.22, "DD-PBE0": -0.73, "HISS": -0.64, "HSE06, relaxed": -0.24}, {"member": "cell 6, site 88", "r²SCAN": -0.46, "HSE06": -0.33, "DD-PBE0": -0.84, "HISS": -0.74, "HSE06, relaxed": -0.35}, {"member": "cell 7, site 93", "r²SCAN": -0.55, "HSE06": -0.4, "DD-PBE0": -0.91, "HISS": -0.86, "HSE06, relaxed": -0.43}], "agreement": {"margin": 0.05, "all methods": {"on_each_member's_sign": {"agree": 7, "disagree": 0}, "on_each_pair's_order": {"agree": 12, "disagree": 3, "too_close_to_tell": 6}}, "HSE06 against r²SCAN": {"on_each_member's_sign": {"agree": 7, "disagree": 0}, "on_each_pair's_order": {"agree": 12, "disagree": 0, "too_close_to_tell": 9}, "mean_difference": 0.12, "mean_absolute_difference_as_percent_of_the_mean_size": 26.6, "mean_absolute_difference_in_changes_between_members_as_percent_of_their_mean_size": 29.5}, "DD-PBE0 against r²SCAN": {"on_each_member's_sign": {"agree": 7, "disagree": 0}, "on_each_pair's_order": {"agree": 12, "disagree": 0, "too_close_to_tell": 9}, "mean_difference": -0.401, "mean_absolute_difference_as_percent_of_the_mean_size": 88.9, "mean_absolute_difference_in_changes_between_members_as_percent_of_their_mean_size": 29.2}, "HISS against r²SCAN": {"on_each_member's_sign": {"agree": 7, "disagree": 0}, "on_each_pair's_order": {"agree": 12, "disagree": 3, "too_close_to_tell": 6}, "mean_difference": -0.366, "mean_absolute_difference_as_percent_of_the_mean_size": 81.0, "mean_absolute_difference_in_changes_between_members_as_percent_of_their_mean_size": 35.3}, "HSE06, relaxed against r²SCAN": {"on_each_member's_sign": {"agree": 7, "disagree": 0}, "on_each_pair's_order": {"agree": 12, "disagree": 0, "too_close_to_tell": 9}, "mean_difference": 0.0914, "mean_absolute_difference_as_percent_of_the_mean_size": 20.3, "mean_absolute_difference_in_changes_between_members_as_percent_of_their_mean_size": 28.2}}}, {"quantity": "the formation energy at charge −2, in eV", "methods_and_checks": ["Plane-wave PAW DFT in our DFT code, in periodic amorphous cells of about 72 metal atoms that a learned potential quenched and r²SCAN relaxed. r²SCAN found the structures, and the hybrids are single points there. DD-PBE0 has 1/ε∞ of exact exchange, and HISS is a double range-separated hybrid. Each site is an O that was chosen beside its cell's widest void. \"HSE06, relaxed\" is no single point, but has each structure converged again in HSE06. At each charge DFT relaxed starting structures about the site. Where a first round of those gave a form of the wanted sort, with an even number of electrons, a learned potential proposed more. The lowest form of that sort was taken, which needn't be the lowest in the cell. Where hops were searched, it then settled, step by step, into any lower minimum that it reaches with its charge kept, either over less than 0.2 eV or, if that minimum is no hop away, by a way no higher than its lowest hop. The film wasn't annealed about it. The two added O stay bonded: as a molecule at 0, a superoxide at −1 and a peroxide at −2. Unlike other even forms, the molecule was relaxed with spin, as a triplet, and has to keep at least 1.4 of its spin of 2 on its own atoms. Two separate added O may lie lower, and so may the charge −4, as two oxide ions. The first starts lay within about 3.5 Å of the chosen O, and were followed wherever they relaxed to. No dispersion correction was added, which would lower a molecule's energy in the film. Its turning and rattling are treated as harmonic vibrations, which is crude in a wide void. A formation energy has the Fermi level at the same method's conduction edge, counts O from ½O₂ at rest, and has Kumagai and Oba's correction for a charge's images. A level (q/q′) is the Fermi level at which those charges' lowest forms tie. Unless they say otherwise, levels are counted from the same method's conduction edge in the perfect cell, with its atoms at rest, so a positive one is in the band. The valence edge is that cell's highest filled level, and a level under it means that the holes would rather be in the band. Two charges' forms may lie at different places, and what is calculated from both then includes the energy of that move. A site that has no such form, as one that traps nothing, has no value. At 30 sites of ten such defects in three compositions, r²SCAN's search was repeated with up to twice the starts and other random shakes. Of their 55 forms, 51 kept their energy within 0.05 eV. The other four differed by 0.3 to 0.5 eV (20 to 35% of r²SCAN's mean gap), two each way, so a search can miss a lower form. In cells four times as large, relaxed again in r²SCAN at the lower cutoff and with no new search, 55 formation energies moved by 0.13 eV, and 39 levels by 0.12 (root mean squares; both about 9% of that gap). Those of charged added O, of two holes and of two trapped electrons moved by up to 0.5. At the same structures, 16 r²SCAN levels differed in VASP by 0.04 eV, and 47 formation energies by 0.08 (root mean squares; 3 and 6% of that gap). From each method's conduction edge, 27 two-electron levels of added O, and of N, F or Cl in an O's place, lay on average 0.60 eV higher in r²SCAN than in the RPA with G₀W₀'s edge, and 0.42 higher in HSE06 (20 and 14% of G₀W₀'s gap). DD-PBE0's and HISS's differed from the RPA's by 2 and 4% of it (root mean squares). No energy or level of this defect in an amorphous film was compared with a measurement, so those and their trends with composition are unchecked. We found no sound measured energy of a peroxide of In, Ga or Zn. In crystals, the enthalpies of making Li₂O₂, SrO₂ and BaO₂ from their metals' oxides and O₂ were compared with measured ones, at 298 K and with r²SCAN's harmonic modes. HSE06's were too high by 0.29 eV for each added O (a root mean square; 49% of their size), which misses our bar of 0.2 eV, DD-PBE0's by 49%, HISS's by 41% and r²SCAN's by 27%. HSE06's changes between metals were off by 17% of the measured changes, within our bar of 50%. HSE06's gap of amorphous InGaZnO₄ is 21% under measured ones, and DD-PBE0's and HISS's are 8 to 9% over."], "members": [{"member": "cell 1, site 110", "r²SCAN": -0.72, "HSE06": -0.86, "DD-PBE0": -1.91, "HISS": -1.8, "HSE06, relaxed": -0.92}, {"member": "cell 2, site 140", "note": "Its defect led to a lower form of the cell.", "r²SCAN": -0.05, "HSE06": -0.1, "DD-PBE0": -1.15, "HISS": -1.1, "HSE06, relaxed": -0.14}, {"member": "cell 3, site 99", "r²SCAN": -0.98, "HSE06": -1.08, "DD-PBE0": -2.13, "HISS": -2.11, "HSE06, relaxed": -1.12}, {"member": "cell 4, site 80", "r²SCAN": -0.95, "HSE06": -1.15, "DD-PBE0": -2.2, "HISS": -2.2, "HSE06, relaxed": -1.2}, {"member": "cell 5, site 115", "r²SCAN": -0.75, "HSE06": -0.83, "DD-PBE0": -1.82, "HISS": -1.58, "HSE06, relaxed": -0.87}, {"member": "cell 6, site 88", "r²SCAN": -1.04, "HSE06": -1.15, "DD-PBE0": -2.13, "HISS": -1.89, "HSE06, relaxed": -1.18}, {"member": "cell 7, site 93", "r²SCAN": -0.93, "HSE06": -1.05, "DD-PBE0": -2.08, "HISS": -1.94, "HSE06, relaxed": -1.1}], "agreement": {"margin": 0.05, "all methods": {"on_each_member's_sign": {"agree": 6, "disagree": 0, "too_close_to_tell": 1}, "on_each_pair's_order": {"agree": 14, "disagree": 2, "too_close_to_tell": 5}}, "HSE06 against r²SCAN": {"on_each_member's_sign": {"agree": 6, "disagree": 0, "too_close_to_tell": 1}, "on_each_pair's_order": {"agree": 16, "disagree": 0, "too_close_to_tell": 5}, "mean_difference": -0.114, "mean_absolute_difference_as_percent_of_the_mean_size": 14.8, "mean_absolute_difference_in_changes_between_members_as_percent_of_their_mean_size": 16.0}, "DD-PBE0 against r²SCAN": {"on_each_member's_sign": {"agree": 6, "disagree": 0, "too_close_to_tell": 1}, "on_each_pair's_order": {"agree": 14, "disagree": 1, "too_close_to_tell": 6}, "mean_difference": -1.14, "mean_absolute_difference_as_percent_of_the_mean_size": 147.6, "mean_absolute_difference_in_changes_between_members_as_percent_of_their_mean_size": 21.4}, "HISS against r²SCAN": {"on_each_member's_sign": {"agree": 6, "disagree": 0, "too_close_to_tell": 1}, "on_each_pair's_order": {"agree": 14, "disagree": 2, "too_close_to_tell": 5}, "mean_difference": -1.03, "mean_absolute_difference_as_percent_of_the_mean_size": 132.8, "mean_absolute_difference_in_changes_between_members_as_percent_of_their_mean_size": 51.2}, "HSE06, relaxed against r²SCAN": {"on_each_member's_sign": {"agree": 6, "disagree": 0, "too_close_to_tell": 1}, "on_each_pair's_order": {"agree": 16, "disagree": 0, "too_close_to_tell": 5}, "mean_difference": -0.159, "mean_absolute_difference_as_percent_of_the_mean_size": 20.5, "mean_absolute_difference_in_changes_between_members_as_percent_of_their_mean_size": 18.2}}}]}